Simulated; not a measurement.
{"formula": "WMo3Te2Se2S4", "space_group": "P3m1", "property": "optical response and colour of a metal", "method": {"name": "r²SCAN+rVV10", "program": "dft", "known_error": "In our tests on 21 metals, its reflectance near 633 nm missed the measured one by 4 percentage points in the median, but by 19 to 28 in copper, TiN and AuAl₂, and in an earlier test by 38 in VN."}, "notes": ["The spectrum is that of independent particles, without local fields or spin–orbit coupling. The free electrons' damping isn't calculated, but taken as 0.1 eV. The transitions between bands are smeared by 0.1 eV, and their lifetimes, which would smooth peaks and dips, are left out.", "A reflectance is a flat surface's at normal incidence, and the colour is that of its mirror reflection in daylight. They and ε are means over polarisations. The film is free-standing and has that mean ε, and the sunlight is AM1.5G. The sphere is far smaller than the wavelength, and a value for a range is a mean over photon energy.", "Local fields would change ε most for light polarised perpendicular to its layers."], "caution": "Some of these results are doubtful; see the notes after them.", "structure": {"cell": {"a": 3.286, "c": 26.172}, "sites": [["W", "1a", 0, 0, 0], ["Mo", "1a", 0, 0, 0.4852], ["Mo", "1b", "1/3", "2/3", 0.243], ["Mo", "1b", "1/3", "2/3", 0.7419], ["Te", "1a", 0, 0, 0.6694], ["Te", "1a", 0, 0, 0.8145], ["Se", "1a", 0, 0, 0.1795], ["Se", "1a", 0, 0, 0.3066], ["S", "1b", "1/3", "2/3", 0.0583], ["S", "1b", "1/3", "2/3", 0.4271], ["S", "1b", "1/3", "2/3", 0.5433], ["S", "1b", "1/3", "2/3", 0.9417]], "relaxed_in": "r²SCAN+rVV10", "starting_structure": "a calculated one from the Alexandria database"}, "values": {"unscreened_plasma_energy_of_free_electrons_eV": null, "polarisation_of_plasmon_and_onset": "none, as they are those of the mean ε", "lowest_plasmon_eV": null, "interband_onset_eV": 0.98, "reflectance_percent": {"450 nm": 44, "550 nm": 42, "633 nm": 40, "650 nm": 40}, "permittivity_at_633_nm": {"ε1": 17, "ε2": 8.7}, "interband_ε2": {"0.5 eV": 0.03, "0.75 eV": 0.09, "1 eV": 1.4, "1.25 eV": 3.1, "1.5 eV": 4.4, "2 eV": 8.6, "3 eV": 14, "5 eV": 14}, "colour_CIELAB": {"L*": 71, "a*": -1, "b*": -3, "C*": 3}, "sunlight_absorbed_by_an_opaque_piece_percent": 60, "daylight_through_a_10_nm_film_percent": 31, "width_of_hyperbolic_range_eV": 0.0, "absorption_of_a_small_sphere_in_water_um2_per_um3": {"400 to 700 nm": 5.7, "700 to 1350 nm": 0.95}, "mean_interband_ε2_from_800_to_2500_nm": 1.8}, "ground_state": {"method": "r²SCAN+rVV10", "program": "dft", "energy_above_hull_meV_per_atom": 58, "magnetic_order": "none"}, "notes_on_the_results": {"notes": ["In this method it is a semimetal, whose few free carriers depend on how the Fermi level is smeared. Their plasma energy comes out about 0.5 eV (0.7 across c and 0.0 along c), which is too rough to count as a value, and the plasmon gets none either.", "Up to 8 eV, the mean ε₂ of the transitions between bands has local peaks of 16 at 2.7 eV and 14 at 4.7 eV. It first reaches 1 at 0.98 eV.", "At 633 nm, by axis, ε is 20 + 12i across c and 13 + 2.4i along c. Depending on the polarisation, it reflects 44% across c and 32% along c, a contrast of 12 points.", "The absorption of a small sphere of it in water has no strong, clear peak between 0.5 and 5 eV, but rises to 34 μm² per μm³ by 5 eV. The sphere's plasmon needs ε₁ near −3.5 and a small ε₂.", "From 6.17 eV to 8 eV, the highest that is looked at, ε₁ is negative for one polarisation and positive for another, and that is the widest of several such stretches. But to count as hyperbolic it has to be larger in size than ε₂ in both, and no such range is 0.05 eV wide. Within that stretch it comes nearest at 7.68 eV, where ε is −1.7 + 4.0i across c and 3.2 + 7.7i along c.", "The remaining notes are on the crystal's structure and ground state.", "The ground state's bands, in r²SCAN+rVV10, touch or overlap only slightly, and that functional can close a real gap."]}, "run_times": {"this_property": ["r²SCAN+rVV10 single point with independent-particle optics (12 atoms, 338 k-points, 91 empty bands): 32 min on 16 vCPUs (AMD EPYC)."]}}